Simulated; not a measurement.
{"formula": "RhPt3In", "space_group": "Cmcm", "property": "band gap", "method": {"name": "HSE06, without phonons or spin–orbit coupling", "program": "dft", "known_error": "In our tests HSE06 closed several narrow gaps, of up to 0.3 eV, and an optical one of 0.75 eV. A zero can also be false where the real crystal has a lower symmetry."}, "notes": ["The remaining notes are on the crystal's structure and ground state.", "The magnetic orders were compared without spin–orbit coupling, which is strong on Rh, and can change which is lowest.", "r²SCAN can give a metal moments that are too large, or that the real one lacks, and can choose the wrong order."], "structure": {"cell": {"a": 3.957, "b": 19.992, "c": 3.981}, "sites": [["Rh", "4c", 0, 0.1505, 0.25], ["Pt", "4c", 0, 0.5514, 0.25], ["Pt", "4c", 0, 0.7492, 0.25], ["Pt", "4c", 0, 0.951, 0.25], ["In", "4c", 0, 0.3515, 0.25]], "relaxed_in": "r²SCAN", "starting_structure": "a calculated one from the Alexandria database"}, "values": {"band_gap_eV": 0.0}, "ground_state": {"method": "r²SCAN", "program": "dft", "energy_above_hull_meV_per_atom": 59, "band_gap_eV": 0.0, "band_gap_with_spin_orbit_eV": 0.0, "magnetic_order": "antiferromagnetic"}, "notes_on_the_results": {"notes": ["The remaining notes are on the crystal's structure and ground state.", "Spin–orbit coupling takes the ground state's largest spin moment from 0.50 to 0.33 μB."]}, "run_times": {"this_property": ["HSE06 single point with band energies (20 atoms, 50 k-points, bands at 15 k-points, spin-polarised): 96 s on 32 vCPUs (Intel Xeon).", "HSE06 single point (20 atoms, 50 k-points, spin-polarised): 75 s on 16 vCPUs (Intel Xeon).", "Together these used 71 vCPU-minutes."]}}